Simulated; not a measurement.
{"formula": "Hf2Pd3", "space_group": "Cmcm", "property": "Bader charges", "method": {"name": "r²SCAN, with Bader's analysis of the density", "program": "our DFT code", "known_error": "In our tests on over 100 crystals, our DFT code's and VASP's mean charges of an element differed by 0.01 e in the median, and by about 0.3 e at most, in perchlorates, where our DFT code's match a calculation with all the electrons."}, "notes": ["Sites are numbered by element in the order of the structure's list, and are given only where an element's atoms differ by 0.05 e or more.", "A Bader charge is not an oxidation state: in a salt it's usually smaller, and in an alloy it also counts how the atoms share the space.", "Our own script averages the atoms' charges, and gives any maximum of the density on a bond between two like atoms of a non-metal or metalloid to those atoms.", "Electrons between the atoms, as in an electride, count as an atom's unless the density has a maximum there.", "The values leave out spin–orbit coupling."], "values": {"mean_charges_e": {"Hf": 1.73, "Pd": -1.15}, "charges_of_unlike_sites_e": {"Pd1": -1.44, "Pd2": -1.01}, "mean_basin_volumes_Å3": {"Hf": 13.4, "Pd": 20.0}}, "structure": {"cell": {"a": 14.784, "b": 4.858, "c": 4.841}, "sites": [["Hf", "8g", 0.11, 0.2433, 0.25], ["Pd", "4c", 0, 0.7265, 0.25], ["Pd", "8g", 0.1966, 0.7393, 0.25]], "relaxed_in": "r²SCAN", "starting_structure": "a calculated one from the Alexandria database"}, "ground_state": {"method": "r²SCAN", "program": "our DFT code", "energy_above_hull_meV_per_atom": 0, "magnetic_order": "none"}, "run_times": {"this_property": ["Our DFT code, r²SCAN single point with Bader charges (10 atoms, 480 k-points): 50 s on 4 vCPUs (AMD EPYC)."]}}